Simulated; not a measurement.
{"subject": "A step of wet etching: the Zr–N bond of Zr(OH)₃–NH₂, attacked in water by H₃PO₄, with 3 further water molecules", "context": "The cluster is a free molecule that stands for one site of the oxidised surface of a nitride of Zr, with no lattice to hold it. A metal starts with at most four neighbours here, fewer than it has in many solids, and so may react far more easily than its film. Its levels include its uptake of water, which is taken to be fast, so they aren't like for like with a nonmetal's. It can take up only the case's own few waters, which it shares with any second metal, so it may still have too few. The etchant is met in hot phosphoric acid. Clusters and etchants are crossed systematically, so this needn't be a workable etch, and one step's rate isn't a film's etch rate.", "cluster_smiles": "[OH][Zr:1]([OH])([OH])[NH2:2]", "etchant_smiles": "[OH:3]P(O)(O)=O", "numbered_atoms": "1 is the centre, 2 leaves it, and 3 or an atom like it attacks. Protons on N, O, S and halogens are free to move, so the names are of the starting forms.", "total_charge": 0, "method": {"search": "A learned potential (OrbMol-v2), with a correction for the solvent that we fitted to DFT, searched at random for the complexes, intermediates and saddles, with protons passing directly or by way of the other molecules. It kept only paths on which the named etchant breaks the named bond, though a water may bind the centre too, and which leave the cluster's other bonds whole. So an attack by another of the molecules, on another bond or on a capping group may be faster. Most of that search ran on a quicker network that we taught to copy the potential, which then refined the lowest. A second search tried more of the waters on each metal, and other ways of sharing them and their protons, at the minima and saddles of the likelier paths, and a third did so again at those that then seemed to decide the barrier. DFT converged those that seemed clearly lower, and ωB97M-V chose among them. B3LYP-D4 binds each of a metal's ligands about 10 kJ/mol more weakly than ωB97M-V. That, and its liking for H₃O⁺, were then allowed for in choosing those forms, the paths and the side wells. All structures are closed shells, so no path by way of radicals, or of the solid's own electrons and holes, was searched.", "structures_and_vibrations": "B3LYP-D4 in PySCF, in a C-PCM continuum of water with SMD's radii (but at least 2 Å for metals), then converged the lowest candidates, followed each saddle downhill to both its ends by relaxations in short steps, and gave the vibrations, by differences of its forces. Its basis is def2-SVP on H to F, and def2-TZVP on heavier atoms without the main groups' f functions, with diffuse functions on N, chalcogens and halogens. Every structure, vibration and energy here is from DFT or beyond. ", "energies": "Final energies are single points by PySCF, in the def2-TZVPD basis with density fitting, in SMD's continuum of water at 25 °C, with SMD18's radii for Br and I and at least 2 Å for each metal. Elements past Kr have def2's scalar-relativistic core potentials, and there is no other relativity, no spin–orbit coupling and no counterpoise correction. The second continuum is C-PCM, with 1.2 times the van der Waals radii (1.32 Å for H, and at least 2.4 Å for metals) and no surface tensions. The values in a vacuum are on the same structures. There most ions with two or more negative charges don't bind their last electrons, which only the basis holds in. CCSD(T) is a composite estimate of its basis limit in a vacuum, with ωB97M-V's solvation energy added: Hartree–Fock in quadruple zeta, MP2's correlation extrapolated from triple and quadruple zeta (both by PySCF), and Psi4's DLPNO-CCSD(T) less its local MP2 in triple zeta, with its normal cut-offs, but for a tight one on pairs and looser ones on triples. The bases are jun-cc-pV(n+d)Z for H, B to F and Al to Cl, cc-pwCVnZ for the d block, and aug-cc-pwCVnZ less its highest diffuse shell for the heavier p block, with core potentials from Cu on. The d block's outer cores and the heavier p block's d shells are correlated, and other cores are frozen. On 14 small reactions of ours, the local approximation was 0.014 eV (0.6% of their mean size) from canonical CCSD(T) on average, and at most 0.04 eV (3%), and bound every complex a little too weakly.", "charges_and_bond_orders": "Charges, Wiberg's bond orders (both in intrinsic atomic orbitals) and frontier levels are ωB97M-V's in SMD. Atoms are numbered by their lines in that point's own structure, and angles are in degrees.", "free_energies": "A free energy adds to each method's energy the zero-point and thermal terms of a rigid rotor and harmonic oscillator, with Grimme's free-rotor entropy for soft modes, at 1 mol/L. Each state is the lowest arrangement that was found for it, with no symmetry number or entropy of conformers, so values are for one bond. Changes of conformer and of hydrogen bonds, the moves of protons away from an intermediate's centre or within the reactants' and products' complexes, and a metal's uptake of water are all taken to be fast.", "barriers_and_rates": "The barrier is the largest rise in free energy along the path, from the separate reactants, their complex, or any intermediate that is reached before that rise's top. B3LYP-D4, with estimated thermal terms, judges which minima off the path are so reached. But where such a minimum seemed deep enough to raise the barrier, and its way in lay within about 30 kJ/mol of that top, ωB97M-V at 25 °C settles it for all methods. Every method's barrier is along the path that is lowest by ωB97M-V, which needn't be its own lowest. Rates are Eyring's, with no tunnelling or recrossing. The continuum is that of pure water at 25 °C at every temperature, which is a rough stand-in for a hot or concentrated bath, and its own entropy is counted in the energy. Bringing molecules together costs a gas's entropy here, so a barrier from the separate reactants probably grows too fast with temperature, by roughly 15 kJ/mol in 100 K, and these rates give no reliable activation energy."}, "known_errors": "These calculations missed their check against measurements, in every method. On 31 measured rates of molecules in water, ωB97M-V's barriers are 13 kJ/mol (17%) off on average, which is over a hundredfold in rate. It orders 49 of 53 clearly different pairs of molecules' rates rightly, but its differences are about as far off as the measured ones are large. Against 19 etch rates of Si, Ge and their compounds, each taken as one site's barrier, it's 27 kJ/mol (30%) off, and orders only 16 of 21 clear pairs rightly, so it doesn't predict selectivities. Its 22 activation energies are 30 kJ/mol (51%) too low on average. No molecule tested an oxidation, fluoride's attack on Si, or any bond of Si or Ge but Si–O, and nothing tested HfO₂, ZrO₂, a low-k film or any III–V compound but AlN. For metals, ωB97M-V's barriers are 15 kJ/mol (29%) too low on average for eight exchanges on dissolved Al and Ga. Against nine etch rates of metals' oxides they are 44 (54%) too low, and order only 8 of 14 clear pairs rightly. In our own tests, three new searches in place of the one, with an earlier and less thorough way of following them up, moved 102 barriers by 4 kJ/mol (6%) on average, 13 of them by over 10, and by at most 26. Converging and vibrating the structures again in a triple-zeta basis on every atom moved 21 smaller cases' barriers by 1.2 kJ/mol (1.4%) on average, and by at most 4. The forces leave out the grid's response. Adding it, on a finer grid, moved 34 structures' free energies by 0.3 kJ/mol on average (0.4% of a typical barrier), and by at most 3.", "separate_reactants": {"about": "The zero of every level is the cluster alone at 1 mol/L, and the etchant together with its waters at 1 mol/L, each in the continuum. The cluster's form has NH₃(Zr) and O(Zr) in place of the named form's NH₂(Zr) and OH(Zr), since none was found that is clearly lower by ωB97M-V. Its metal has taken up no more water there, so the other levels include any that it then binds.", "cluster": {"centre": "Zr2", "centre's_charge": 1.72, "centre's_neighbours": [{"atoms": "Zr2–N1", "group": "NH₃, which leaves", "length_ang": 2.323, "bond_order": 0.39, "charge": -0.81, "hydrogen_bonds_accepted": 0}, {"atoms": "Zr2–O3", "group": "OH", "length_ang": 2.021, "bond_order": 0.81, "charge": -0.9, "hydrogen_bonds_accepted": 0, "angle_from_the_leaving_atom": 111}, {"atoms": "Zr2–O4", "group": "O", "length_ang": 1.826, "bond_order": 1.63, "charge": -0.95, "hydrogen_bonds_accepted": 0, "angle_from_the_leaving_atom": 104}, {"atoms": "Zr2–O5", "group": "OH", "length_ang": 2.02, "bond_order": 0.81, "charge": -0.9, "hydrogen_bonds_accepted": 0, "angle_from_the_leaving_atom": 111}], "highest_filled_eV": -10.44, "lowest_empty_eV": 0.612}, "etchant_with_its_waters": {"molecules": "H₃PO₄ + 3 H₂O", "highest_filled_eV": -11.023, "imaginary_modes_counted_as_real_per_cm": ["14i"]}}, "mechanism": "binding first: the metal takes a new group, beside its waters or in place of one, and the bond breaks afterwards", "lowest_path_found": [{"point": "the reactants' complex", "molecules": "ZrH₁₀NO₅⁺ + H₂PO₄⁻ + H₂O", "free_energy_at_25_C_kJ_per_mol": {"ωB97M-V": -124.9, "PBE0-D3(BJ)": -111.4, "r²SCAN-D4": -118.7, "LC-ωPBE-D3(BJ)": -125.3, "ωB97M-V in C-PCM": -145.5}, "energy_without_thermal_terms_by_ωB97M-V_kJ_per_mol": -184.8, "centre": "Zr2", "centre's_charge": 1.75, "centre's_neighbours": [{"atoms": "Zr2–N5", "group": "NH₃, which leaves", "length_ang": 2.397, "bond_order": 0.32, "charge": -0.81, "hydrogen_bonds_accepted": 0}, {"atoms": "Zr2–O1", "group": "OH", "length_ang": 2.017, "bond_order": 0.8, "charge": -0.81, "hydrogen_bonds_accepted": 1, "angle_from_the_leaving_atom": 86}, {"atoms": "Zr2–O3", "group": "OH", "length_ang": 2.037, "bond_order": 0.75, "charge": -0.82, "hydrogen_bonds_accepted": 1, "angle_from_the_leaving_atom": 168}, {"atoms": "Zr2–O4", "group": "OH", "length_ang": 1.96, "bond_order": 0.99, "charge": -0.8, "hydrogen_bonds_accepted": 0, "angle_from_the_leaving_atom": 88}, {"atoms": "Zr2–O12", "group": "OH₂", "length_ang": 2.302, "bond_order": 0.32, "charge": -0.71, "hydrogen_bonds_accepted": 0, "angle_from_the_leaving_atom": 80}, {"atoms": "Zr2–O13", "group": "OH₂", "length_ang": 2.224, "bond_order": 0.39, "charge": -0.74, "hydrogen_bonds_accepted": 0, "angle_from_the_leaving_atom": 81}]}, {"point": "saddle 1", "what": "Between the two ends of its descents, Zr2–O8 forms.", "unstable_mode_per_cm": "101i", "that_mode_mostly_changes": ["Zr2–O8"], "free_energy_at_25_C_kJ_per_mol": {"ωB97M-V": -96.0, "PBE0-D3(BJ)": -81.4, "r²SCAN-D4": -95.6, "LC-ωPBE-D3(BJ)": -94.0, "ωB97M-V in C-PCM": -121.4}, "energy_without_thermal_terms_by_ωB97M-V_kJ_per_mol": -175.0, "centre": "Zr2", "centre's_charge": 1.78, "centre's_neighbours": [{"atoms": "Zr2–N5", "group": "NH₃, which leaves", "length_ang": 2.37, "bond_order": 0.37, "charge": -0.79, "hydrogen_bonds_accepted": 0}, {"atoms": "Zr2–O1", "group": "OH₂", "length_ang": 2.337, "bond_order": 0.3, "charge": -0.73, "hydrogen_bonds_accepted": 0, "angle_from_the_leaving_atom": 73}, {"atoms": "Zr2–O3", "group": "OH₂", "length_ang": 2.274, "bond_order": 0.36, "charge": -0.72, "hydrogen_bonds_accepted": 0, "angle_from_the_leaving_atom": 77}, {"atoms": "Zr2–O4", "group": "OH", "length_ang": 2.048, "bond_order": 0.73, "charge": -0.83, "hydrogen_bonds_accepted": 1, "angle_from_the_leaving_atom": 110}, {"atoms": "Zr2–O8", "group": "O(P)", "length_ang": 2.88, "bond_order": 0.12, "charge": -1.02, "hydrogen_bonds_accepted": 2, "angle_from_the_leaving_atom": 128}, {"atoms": "Zr2–O11", "group": "OH", "length_ang": 2.007, "bond_order": 0.88, "charge": -0.84, "hydrogen_bonds_accepted": 0, "angle_from_the_leaving_atom": 74}, {"atoms": "Zr2–O12", "group": "OH", "length_ang": 2.032, "bond_order": 0.77, "charge": -0.81, "hydrogen_bonds_accepted": 1, "angle_from_the_leaving_atom": 148}]}, {"point": "intermediate 1", "what": "an intermediate with the bond whole, and a new group other than water on the metal", "molecules": "ZrH₁₀PNO₈ + 2 H₂O", "free_energy_at_25_C_kJ_per_mol": {"ωB97M-V": -159.8, "PBE0-D3(BJ)": -146.4, "r²SCAN-D4": -155.1, "LC-ωPBE-D3(BJ)": -160.8, "ωB97M-V in C-PCM": -203.0}, "energy_without_thermal_terms_by_ωB97M-V_kJ_per_mol": -218.9, "centre": "Zr2", "centre's_charge": 1.71, "centre's_neighbours": [{"atoms": "Zr2–N5", "group": "NH₃, which leaves", "length_ang": 2.386, "bond_order": 0.33, "charge": -0.8, "hydrogen_bonds_accepted": 0}, {"atoms": "Zr2–O1", "group": "OH", "length_ang": 1.962, "bond_order": 0.98, "charge": -0.8, "hydrogen_bonds_accepted": 0, "angle_from_the_leaving_atom": 90}, {"atoms": "Zr2–O3", "group": "OH", "length_ang": 2.021, "bond_order": 0.79, "charge": -0.83, "hydrogen_bonds_accepted": 1, "angle_from_the_leaving_atom": 88}, {"atoms": "Zr2–O4", "group": "OH₂", "length_ang": 2.287, "bond_order": 0.33, "charge": -0.72, "hydrogen_bonds_accepted": 0, "angle_from_the_leaving_atom": 81}, {"atoms": "Zr2–O9", "group": "O(P)", "length_ang": 2.13, "bond_order": 0.5, "charge": -0.98, "hydrogen_bonds_accepted": 0, "angle_from_the_leaving_atom": 81}, {"atoms": "Zr2–O12", "group": "OH", "length_ang": 2.069, "bond_order": 0.68, "charge": -0.84, "hydrogen_bonds_accepted": 1, "angle_from_the_leaving_atom": 165}]}, {"point": "saddle 2", "what": "Between the two ends of its descents, Zr2–O10 forms.", "unstable_mode_per_cm": "146i", "that_mode_mostly_changes": ["Zr2–O10"], "free_energy_at_25_C_kJ_per_mol": {"ωB97M-V": -121.3, "PBE0-D3(BJ)": -107.2, "r²SCAN-D4": -116.5, "LC-ωPBE-D3(BJ)": -120.8, "ωB97M-V in C-PCM": -150.2}, "energy_without_thermal_terms_by_ωB97M-V_kJ_per_mol": -191.8, "centre": "Zr2", "centre's_charge": 1.75, "centre's_neighbours": [{"atoms": "Zr2–N5", "group": "NH₃, which leaves", "length_ang": 2.34, "bond_order": 0.4, "charge": -0.78, "hydrogen_bonds_accepted": 0}, {"atoms": "Zr2–O1", "group": "OH", "length_ang": 1.974, "bond_order": 0.96, "charge": -0.8, "hydrogen_bonds_accepted": 0, "angle_from_the_leaving_atom": 82}, {"atoms": "Zr2–O3", "group": "OH", "length_ang": 2.006, "bond_order": 0.83, "charge": -0.81, "hydrogen_bonds_accepted": 1, "angle_from_the_leaving_atom": 92}, {"atoms": "Zr2–O4", "group": "OH₂", "length_ang": 2.262, "bond_order": 0.36, "charge": -0.72, "hydrogen_bonds_accepted": 0, "angle_from_the_leaving_atom": 97}, {"atoms": "Zr2–O9", "group": "O(P)", "length_ang": 2.104, "bond_order": 0.58, "charge": -0.98, "hydrogen_bonds_accepted": 0, "angle_from_the_leaving_atom": 76}, {"atoms": "Zr2–O10", "group": "O(P)", "length_ang": 2.925, "bond_order": 0.09, "charge": -1.1, "hydrogen_bonds_accepted": 1, "angle_from_the_leaving_atom": 131}, {"atoms": "Zr2–O12", "group": "OH₂", "length_ang": 2.289, "bond_order": 0.33, "charge": -0.71, "hydrogen_bonds_accepted": 0, "angle_from_the_leaving_atom": 171}]}, {"point": "intermediate 2", "what": "an intermediate with the bond whole, and a new group other than water on the metal", "molecules": "ZrH₁₀PNO₈ + 2 H₂O", "free_energy_at_25_C_kJ_per_mol": {"ωB97M-V": -163.0, "PBE0-D3(BJ)": -144.3, "r²SCAN-D4": -156.9, "LC-ωPBE-D3(BJ)": -160.5, "ωB97M-V in C-PCM": -196.9}, "energy_without_thermal_terms_by_ωB97M-V_kJ_per_mol": -232.1, "centre": "Zr2", "centre's_charge": 1.7, "centre's_neighbours": [{"atoms": "Zr2–N5", "group": "NH₃, which leaves", "length_ang": 2.354, "bond_order": 0.38, "charge": -0.78, "hydrogen_bonds_accepted": 0}, {"atoms": "Zr2–O1", "group": "OH", "length_ang": 2.036, "bond_order": 0.81, "charge": -0.87, "hydrogen_bonds_accepted": 0, "angle_from_the_leaving_atom": 79}, {"atoms": "Zr2–O3", "group": "OH", "length_ang": 2.021, "bond_order": 0.79, "charge": -0.81, "hydrogen_bonds_accepted": 1, "angle_from_the_leaving_atom": 87}, {"atoms": "Zr2–O4", "group": "OH₂", "length_ang": 2.276, "bond_order": 0.34, "charge": -0.72, "hydrogen_bonds_accepted": 0, "angle_from_the_leaving_atom": 88}, {"atoms": "Zr2–O9", "group": "O(P)", "length_ang": 2.207, "bond_order": 0.48, "charge": -1.01, "hydrogen_bonds_accepted": 0, "angle_from_the_leaving_atom": 73}, {"atoms": "Zr2–O10", "group": "O(P)", "length_ang": 2.217, "bond_order": 0.47, "charge": -1.01, "hydrogen_bonds_accepted": 0, "angle_from_the_leaving_atom": 137}, {"atoms": "Zr2–O12", "group": "OH₂", "length_ang": 2.307, "bond_order": 0.32, "charge": -0.69, "hydrogen_bonds_accepted": 0, "angle_from_the_leaving_atom": 152}]}, {"point": "saddle 3", "what": "Between the two ends of its descents, Zr2–N5 breaks and H16 moves from O4 to N5.", "unstable_mode_per_cm": "159i", "that_mode_mostly_changes": ["N5–H16", "Zr2–N5"], "free_energy_at_25_C_kJ_per_mol": {"ωB97M-V": -115.7, "PBE0-D3(BJ)": -102.3, "r²SCAN-D4": -113.5, "LC-ωPBE-D3(BJ)": -112.9, "ωB97M-V in C-PCM": -146.2}, "energy_without_thermal_terms_by_ωB97M-V_kJ_per_mol": -185.0, "centre": "Zr2", "centre's_charge": 1.74, "centre's_neighbours": [{"atoms": "Zr2–N5", "group": "NH₃, which leaves", "length_ang": 3.047, "bond_order": 0.1, "charge": -0.84, "hydrogen_bonds_accepted": 1}, {"atoms": "Zr2–O1", "group": "OH", "length_ang": 2.015, "bond_order": 0.79, "charge": -0.82, "hydrogen_bonds_accepted": 1, "angle_from_the_leaving_atom": 79}, {"atoms": "Zr2–O3", "group": "OH", "length_ang": 1.986, "bond_order": 0.92, "charge": -0.83, "hydrogen_bonds_accepted": 0, "angle_from_the_leaving_atom": 144}, {"atoms": "Zr2–O4", "group": "OH₂", "length_ang": 2.293, "bond_order": 0.33, "charge": -0.71, "hydrogen_bonds_accepted": 0, "angle_from_the_leaving_atom": 60}, {"atoms": "Zr2–O9", "group": "O(P)", "length_ang": 2.161, "bond_order": 0.52, "charge": -1.0, "hydrogen_bonds_accepted": 0, "angle_from_the_leaving_atom": 68}, {"atoms": "Zr2–O10", "group": "O(P)", "length_ang": 2.183, "bond_order": 0.52, "charge": -0.99, "hydrogen_bonds_accepted": 0, "angle_from_the_leaving_atom": 134}, {"atoms": "Zr2–O12", "group": "OH₂", "length_ang": 2.247, "bond_order": 0.36, "charge": -0.72, "hydrogen_bonds_accepted": 0, "angle_from_the_leaving_atom": 75}], "other_changing_bonds": [{"atoms": "N5–H16", "length_ang": 1.868, "bond_order": 0.09}]}, {"point": "the products' complex", "molecules": "ZrH₈PO₉⁻ + NH₄⁺ + H₂O", "free_energy_at_25_C_kJ_per_mol": {"ωB97M-V": -167.2, "PBE0-D3(BJ)": -154.9, "r²SCAN-D4": -167.6, "LC-ωPBE-D3(BJ)": -168.1, "ωB97M-V in C-PCM": -197.3}, "energy_without_thermal_terms_by_ωB97M-V_kJ_per_mol": -235.6, "centre": "Zr2", "centre's_charge": 1.72, "centre's_neighbours": [{"atoms": "Zr2–N5", "group": "NH₄, which leaves", "length_ang": 4.11, "bond_order": 0, "charge": -0.63, "hydrogen_bonds_accepted": 0}, {"atoms": "Zr2–O1", "group": "OH", "length_ang": 2.005, "bond_order": 0.86, "charge": -0.86, "hydrogen_bonds_accepted": 0}, {"atoms": "Zr2–O3", "group": "OH", "length_ang": 2.016, "bond_order": 0.83, "charge": -0.88, "hydrogen_bonds_accepted": 0}, {"atoms": "Zr2–O4", "group": "OH", "length_ang": 2.042, "bond_order": 0.75, "charge": -0.84, "hydrogen_bonds_accepted": 1}, {"atoms": "Zr2–O10", "group": "O(P)", "length_ang": 2.096, "bond_order": 0.58, "charge": -0.97, "hydrogen_bonds_accepted": 0}, {"atoms": "Zr2–O11", "group": "OH₂", "length_ang": 2.32, "bond_order": 0.3, "charge": -0.73, "hydrogen_bonds_accepted": 0}, {"atoms": "Zr2–O12", "group": "OH₂", "length_ang": 2.318, "bond_order": 0.31, "charge": -0.72, "hydrogen_bonds_accepted": 0}]}], "barrier": {"at_25_C_kJ_per_mol": {"ωB97M-V": 47.2, "PBE0-D3(BJ)": 44.1, "r²SCAN-D4": 43.4, "LC-ωPBE-D3(BJ)": 47.9, "ωB97M-V in C-PCM": 56.8}, "range_over_the_methods_kJ_per_mol": 13.4, "that_range_as_percent_of_ωB97M-V's_barrier": 28, "by_ωB97M-V_it_runs": "from intermediate 2 to saddle 3", "its_parts_by_ωB97M-V_kJ_per_mol": {"energy_in_a_vacuum": 40.8, "the_continuum": 6.3, "zero_point_energy": -2.9, "thermal_enthalpy": -2.1, "minus_T_times_entropy": 5.0}, "the_same_rise_by_the_structures'_B3LYP-D4_kJ_per_mol": 44.9}, "rates": [{"celsius": 25, "barrier_by_ωB97M-V_kJ_per_mol": 47.2, "log10_of_the_rate_per_second_with_1_mol_per_L_of_etchant": {"ωB97M-V": 4.5, "PBE0-D3(BJ)": 5.1, "r²SCAN-D4": 5.2, "LC-ωPBE-D3(BJ)": 4.4, "ωB97M-V in C-PCM": 2.8}}, {"celsius": 80, "barrier_by_ωB97M-V_kJ_per_mol": 48.2, "log10_of_the_rate_per_second_with_1_mol_per_L_of_etchant": {"ωB97M-V": 5.7, "PBE0-D3(BJ)": 6.2, "r²SCAN-D4": 6.3, "LC-ωPBE-D3(BJ)": 5.6, "ωB97M-V in C-PCM": 4.3}}, {"celsius": 160, "barrier_by_ωB97M-V_kJ_per_mol": 49.8, "log10_of_the_rate_per_second_with_1_mol_per_L_of_etchant": {"ωB97M-V": 6.9, "PBE0-D3(BJ)": 7.2, "r²SCAN-D4": 7.4, "LC-ωPBE-D3(BJ)": 6.8, "ωB97M-V in C-PCM": 5.7}}], "another_path": {"mechanism": "binding first: the metal takes a new group, beside its waters or in place of one, and the bond breaks afterwards", "points": ["the reactants' complex", "saddle 1", "intermediate 1", {"point": "saddle 4", "what": "Between the two ends of its descents, Zr2–N5 breaks.", "unstable_mode_per_cm": "195i", "that_mode_mostly_changes": ["Zr2–N5"], "free_energy_at_25_C_kJ_per_mol": {"ωB97M-V": -104.5, "PBE0-D3(BJ)": -85.0, "r²SCAN-D4": -100.4, "LC-ωPBE-D3(BJ)": -100.7, "ωB97M-V in C-PCM": -126.3}, "energy_without_thermal_terms_by_ωB97M-V_kJ_per_mol": -173.5, "centre": "Zr2", "centre's_charge": 1.74, "centre's_neighbours": [{"atoms": "Zr2–N5", "group": "NH₃, which leaves", "length_ang": 3.072, "bond_order": 0.11, "charge": -0.84, "hydrogen_bonds_accepted": 1}, {"atoms": "Zr2–O1", "group": "OH", "length_ang": 1.994, "bond_order": 0.88, "charge": -0.85, "hydrogen_bonds_accepted": 0, "angle_from_the_leaving_atom": 74}, {"atoms": "Zr2–O3", "group": "OH", "length_ang": 1.987, "bond_order": 0.92, "charge": -0.82, "hydrogen_bonds_accepted": 0, "angle_from_the_leaving_atom": 150}, {"atoms": "Zr2–O4", "group": "OH₂", "length_ang": 2.313, "bond_order": 0.32, "charge": -0.74, "hydrogen_bonds_accepted": 0, "angle_from_the_leaving_atom": 62}, {"atoms": "Zr2–O9", "group": "O(P)", "length_ang": 2.067, "bond_order": 0.63, "charge": -0.96, "hydrogen_bonds_accepted": 0, "angle_from_the_leaving_atom": 82}, {"atoms": "Zr2–O12", "group": "OH₂", "length_ang": 2.228, "bond_order": 0.4, "charge": -0.7, "hydrogen_bonds_accepted": 0, "angle_from_the_leaving_atom": 66}, {"atoms": "Zr2–O13", "group": "OH₂", "length_ang": 2.289, "bond_order": 0.34, "charge": -0.68, "hydrogen_bonds_accepted": 0, "angle_from_the_leaving_atom": 131}]}, "the products' complex"], "barrier_at_25_C_kJ_per_mol": {"ωB97M-V": 58.4, "PBE0-D3(BJ)": 61.4, "r²SCAN-D4": 56.5, "LC-ωPBE-D3(BJ)": 60.1, "ωB97M-V in C-PCM": 76.7}}, "net_reaction": {"about": "That bond's reaction with the neutral reagent, between separate molecules in the continuum with no explicit water, each at 1 mol/L but for water, which is pure. The form of [NH2][Zr]([OH])([OH])[OH] that is used has NH₃(Zr) and O(Zr) in place of the named form's NH₂(Zr) and OH(Zr), since none was found that is clearly lower by ωB97M-V. Against eight measured equilibria, ωB97M-V's net reactions are 28 kJ/mol (109%) too favourable for the four in which HF replaces a borate's OH, and 6 (47%) off on average for the rest.", "smiles": "O=P(O)(O)O + [NH2][Zr]([OH])([OH])[OH] >> N + O=P(O)(O)[O][Zr]([OH])([OH])[OH]", "free_energy_at_25_C_kJ_per_mol": {"ωB97M-V": -89.6, "PBE0-D3(BJ)": -86.0, "r²SCAN-D4": -84.9, "LC-ωPBE-D3(BJ)": -91.5, "CCSD(T)": -71.5, "ωB97M-V in C-PCM": -90.2}, "energy_without_thermal_terms_by_ωB97M-V_kJ_per_mol": -91.6}, "other_saddles_or_held_points": {"about": "These are the structures' own B3LYP-D4 energies, with no thermal terms, above the reactants' complex. None is on the paths above.", "list": [{"between": ["intermediate 1", "an intermediate with the bond whole, and a new group other than water on the metal"], "is_a_saddle": true, "energy_kJ_per_mol": 18.1, "changing_bonds_ang": ["O–H 1.21", "O–H 1.21"]}, {"between": ["the reactants' complex", "an intermediate with the bond whole, and a new group other than water on the metal"], "is_a_saddle": false, "energy_kJ_per_mol": 37.4, "changing_bonds_ang": ["Zr–O 3.79"]}]}, "starts_in_the_search": 9923, "doubts": ["Some of these results are doubtful; see the notes after them."], "series": ["M(OH)₃–NH₂, in which what changes is the element M", "Zr(OH)₃–NH₂ with each etchant"], "structures_ang": {"the separate cluster": ["N -1.681 -0.225 0.005", "Zr 0.607 0.172 0.065", "O 1.585 -1.410 0.855", "O 0.767 1.619 1.166", "O 1.312 0.626 -1.773", "H -2.062 -0.425 0.936", "H -2.203 0.583 -0.354", "H 1.989 -1.422 1.735", "H -1.929 -1.023 -0.591", "H 1.614 1.505 -2.043"], "the reactants' complex": ["O 1.644 1.100 1.099", "Zr 0.153 -0.258 1.098", "O -1.396 1.046 0.876", "O -0.009 -0.768 2.984", "N 1.891 -1.895 0.884", "O 1.284 3.318 -0.292", "P 0.260 3.151 -1.515", "O 0.579 1.862 -2.249", "O -1.185 3.026 -0.834", "O 0.280 4.416 -2.310", "O -1.819 -2.048 -1.887", "O -1.128 -2.132 0.718", "O 0.245 -0.398 -1.120", "H 2.569 0.982 1.360", "H -2.025 1.253 1.583", "H -0.237 -1.450 3.627", "H 2.572 -1.832 1.647", "H 1.532 -2.854 0.897", "H 1.442 2.474 0.233", "H 2.420 -1.794 0.014", "H -1.282 2.254 -0.191", "H -2.666 -1.655 -2.153", "H -1.697 -2.817 -2.468", "H -1.814 -2.344 1.369", "H -1.528 -2.230 -0.184", "H -0.451 -0.909 -1.591", "H 0.368 0.504 -1.596"], "saddle 1": ["O -0.069 0.745 -1.845", "Zr -0.704 -0.767 -0.180", "O -1.797 1.096 0.530", "O 0.846 -1.791 -1.043", "N -2.519 -0.607 -1.696", "O 3.166 -0.723 -0.418", "P 2.805 0.448 0.609", "O 1.491 1.070 0.136", "O 2.478 -0.266 2.004", "O 3.996 1.325 0.772", "O -1.826 -2.399 0.145", "O -0.072 -0.829 1.750", "O -0.015 2.581 1.732", "H 0.231 0.351 -2.680", "H -2.302 1.640 -0.095", "H 0.877 -2.745 -0.874", "H -2.417 -1.327 -2.419", "H -3.416 -0.789 -1.238", "H 2.330 -1.203 -0.721", "H 0.666 2.116 1.173", "H -2.602 0.288 -2.186", "H -1.208 1.736 1.043", "H -1.551 -2.974 0.876", "H 1.508 -0.538 2.039", "H -0.638 -1.021 2.511", "H 0.000 3.507 1.447", "H 0.742 1.076 -1.373"], "intermediate 1": ["O 1.577 -1.711 2.181", "Zr 0.376 -0.748 0.963", "O -1.347 -1.796 1.108", "O 2.243 0.358 0.241", "N 1.027 -2.212 -0.806", "O -2.607 1.404 -1.351", "P -1.099 1.703 -0.968", "O -0.469 2.508 -2.057", "O -0.421 0.360 -0.671", "O -1.131 2.513 0.395", "O 2.216 1.916 -1.912", "O -0.156 0.884 2.118", "O -3.549 -0.494 0.199", "H 2.413 -2.027 2.541", "H -1.486 -2.649 1.543", "H 3.138 0.016 0.381", "H 2.018 -2.122 -1.049", "H 0.499 -2.026 -1.662", "H -3.021 0.697 -0.755", "H 2.255 0.925 -0.587", "H -2.766 -0.995 0.555", "H 1.267 2.164 -2.047", "H 2.469 1.434 -2.714", "H -0.764 1.957 1.175", "H 0.441 1.270 2.775", "H -3.994 -0.130 0.980", "H 0.872 -3.197 -0.574"], "saddle 2": ["O 2.458 -1.324 1.110", "Zr 0.748 -0.558 0.487", "O -0.582 -1.545 1.620", "O 2.047 0.880 -0.678", "N 0.887 -2.335 -1.029", "O -3.032 0.585 -0.763", "P -1.549 1.186 -0.708", "O -1.487 2.269 -1.754", "O -0.581 -0.008 -1.049", "O -1.217 1.596 0.721", "O 1.095 2.728 -2.281", "O 0.938 1.083 2.071", "O -3.213 -1.422 0.974", "H 3.240 -1.749 0.735", "H -0.383 -2.098 2.390", "H 2.922 1.141 -0.353", "H 1.509 -2.099 -1.809", "H -0.023 -2.557 -1.442", "H -3.164 -0.162 -0.106", "H 1.710 1.615 -1.283", "H -2.267 -1.493 1.271", "H 1.320 3.624 -1.990", "H 0.112 2.636 -2.124", "H 0.868 0.820 3.003", "H 0.102 1.565 1.833", "H -3.713 -1.183 1.769", "H 1.254 -3.197 -0.616"], "intermediate 2": ["O 1.544 -1.346 1.959", "Zr 0.285 -0.419 0.654", "O -1.441 -1.330 1.178", "O 2.227 0.483 -0.115", "N 0.814 -2.363 -0.564", "O -2.519 1.280 -1.522", "P -0.956 1.341 -1.254", "O -0.396 2.404 -2.150", "O -0.341 -0.079 -1.435", "O -0.694 1.533 0.267", "O 2.285 2.419 -1.897", "O 0.333 0.875 2.564", "O -3.685 -0.535 -0.032", "H 2.118 -2.089 1.730", "H -1.525 -2.061 1.807", "H 3.003 0.526 0.464", "H 1.739 -2.295 -0.999", "H 0.144 -2.509 -1.323", "H -3.006 0.598 -0.954", "H 2.307 1.217 -0.800", "H -2.895 -0.869 0.480", "H 1.307 2.474 -2.076", "H 2.686 2.143 -2.735", "H -0.383 1.516 2.704", "H 0.501 0.436 3.414", "H -4.271 -0.137 0.630", "H 0.820 -3.214 0.005"], "saddle 3": ["O -1.948 -0.270 1.093", "Zr 0.031 -0.487 0.780", "O 0.435 -2.142 1.801", "O 0.391 0.554 2.791", "N -0.185 2.546 0.977", "O -1.425 -1.058 -2.799", "P -0.052 -0.842 -2.042", "O 1.048 -0.843 -3.055", "O -0.150 0.446 -1.161", "O 0.084 -1.889 -0.893", "O 3.262 0.080 -1.761", "O 2.143 0.259 0.597", "O -3.418 -0.869 -1.109", "H -2.393 -0.470 1.929", "H 0.588 -3.021 1.426", "H 0.172 1.464 2.457", "H -1.055 3.010 1.250", "H 0.566 3.229 1.105", "H -2.230 -1.018 -2.183", "H -0.234 0.350 3.506", "H -3.856 -1.720 -0.956", "H 2.509 -0.244 -2.323", "H 3.498 0.947 -2.124", "H 2.795 0.057 1.286", "H 2.611 0.216 -0.300", "H -2.937 -0.665 -0.262", "H -0.251 2.379 -0.031"], "the products' complex": ["O -1.591 -0.137 2.685", "Zr -0.025 -0.446 1.473", "O 0.933 -1.837 2.573", "O 1.111 1.158 2.027", "N 1.246 3.278 0.282", "O 0.354 -0.257 -2.337", "P -0.477 0.865 -1.733", "O 0.019 2.269 -1.972", "O -1.934 0.685 -2.418", "O -0.685 0.610 -0.214", "O -1.291 -2.153 0.541", "O 1.496 -1.156 -0.127", "O -0.882 -2.644 -2.033", "H -2.454 -0.573 2.687", "H 1.665 -2.417 2.326", "H 1.228 2.496 0.994", "H 0.743 4.092 0.649", "H 2.215 3.549 0.090", "H -0.449 -1.781 -2.267", "H 1.784 1.117 2.721", "H -2.560 1.391 -2.187", "H -1.170 -2.376 -0.430", "H -1.297 -2.996 1.020", "H 1.738 -2.094 -0.138", "H 1.197 -0.913 -1.051", "H -1.698 -2.673 -2.555", "H 0.786 2.944 -0.607"], "saddle 4": ["O -1.751 0.844 2.110", "Zr -0.279 -0.224 1.291", "O 0.781 -0.655 2.915", "O -1.886 -0.888 -0.234", "N -1.150 1.778 -0.870", "O 2.071 -2.466 -1.856", "P 1.001 -1.253 -1.749", "O -0.362 -1.758 -2.177", "O 0.953 -0.885 -0.231", "O 1.607 -0.135 -2.557", "O 2.308 1.971 -1.080", "O 1.025 1.577 1.145", "O -1.014 -2.341 1.759", "H -2.466 1.348 1.698", "H 0.747 -1.395 3.536", "H -1.410 -1.326 -1.012", "H -1.058 2.615 -0.292", "H -0.327 1.748 -1.476", "H 1.765 -3.288 -1.438", "H -2.105 0.001 -0.582", "H -0.945 -2.743 2.639", "H 2.051 1.205 -1.671", "H 2.008 2.767 -1.545", "H 0.719 2.421 1.512", "H 1.524 1.773 0.280", "H -1.854 -2.636 1.371", "H -1.951 1.946 -1.485"]}, "notes_on_the_results": {"doubts": ["Another path's highest level is nearly as low, and its barrier differs by over 10 kJ/mol. Which of the two is taken is uncertain."]}, "run_times": ["search by a learned potential (OrbMol-v2) plus a model of solvation (27 atoms): 551 s on 32 vCPUs (AMD EPYC).", "convergence of saddles, with the descents to their ends, by B3LYP-D4 in C-PCM water, in PySCF, 10 runs (27 atoms): 569 to 1,320 s each on 16 vCPUs (AMD EPYC, Intel Xeon).", "relaxation of the lowest candidates by B3LYP-D4 in C-PCM water, in PySCF, 7 runs (27 atoms): 396 to 1,115 s each on 16 vCPUs (AMD EPYC, Intel Xeon).", "search by a learned potential (OrbMol-v2) plus a model of solvation, 8 runs (10 to 27 atoms): 28 to 1,720 s each on 16 vCPUs (AMD EPYC, Intel Xeon).", "vibrations by B3LYP-D4 in C-PCM water, in PySCF, 9 runs (27 atoms): 629 to 1,726 s each on 32 vCPUs (AMD EPYC, Intel Xeon).", "def2-TZVPD single points in PySCF, in four functionals in SMD water, and in ωB97M-V also in C-PCM and a vacuum, 16 runs (27 atoms): 539 to 1,257 s each on 8 vCPUs (AMD EPYC, Intel Xeon).", "search by a learned potential (OrbMol-v2) plus a model of solvation, 3 runs (4 to 10 atoms): 14 to 226 s each on 4 vCPUs (AMD EPYC).", "relaxation of the lowest candidates by B3LYP-D4 in C-PCM water, in PySCF, 5 runs (4 to 17 atoms): 19 to 276 s each on 4 vCPUs (AMD EPYC, Intel Xeon).", "vibrations by B3LYP-D4 in C-PCM water, in PySCF, 3 runs (4 to 10 atoms): 12 to 144 s each on 4 vCPUs (AMD EPYC).", "vibrations by B3LYP-D4 in C-PCM water, in PySCF, 3 runs (14 to 17 atoms): 203 to 213 s each on 16 vCPUs (AMD EPYC).", "def2-TZVPD single points in PySCF, in four functionals in SMD water, and in ωB97M-V also in C-PCM and a vacuum, 6 runs (4 to 17 atoms): 14 to 358 s each on 4 vCPUs (AMD EPYC, Intel Xeon).", "relaxation of the lowest candidates by B3LYP-D4 in C-PCM water, in PySCF (14 atoms): 240 s on 8 vCPUs (AMD EPYC)."]}